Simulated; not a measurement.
{"formula": "SrBiSe2F", "space_group": "P4/nmm", "property": "surface energy and band edges", "of": {"face": "(1 1 1)", "termination": "Sr, with Se at 0.26 Å beneath it as cut"}, "method": {"name": "r²SCAN+rVV10 on a slab", "program": "dft"}, "notes": ["The cut breaks 4.6 Bi–Se (2.96 Å), 4.6 Sr–F (2.49 Å) and 4.6 Sr–Se (3.21 Å) bonds per nm², for the two new faces together.", "The slab is bare and stoichiometric. A learned potential (PET-OMat) chose its cut and starting positions, from which r²SCAN+rVV10 relaxed it.", "The values leave out spin–orbit coupling.", "The remaining notes are on the crystal's structure and ground state.", "The ground state's two gaps alone don't show whether spin–orbit coupling has inverted the bands.", "Without spin–orbit coupling, the gap in r²SCAN+rVV10 of a compound of Pb, Bi or Po can be far wider than the real one, as it is in PbTe and Bi₂Te₃.", "With spin–orbit coupling a gap in r²SCAN+rVV10 is usually too narrow, unless the bands are inverted, so it needn't be nearer the real one than the gap without."], "caution": "Some of these results are doubtful; see the notes after them.", "structure": {"origin_choice": 2, "cell": {"a": 4.143, "c": 14.498}, "sites": [["Sr", "2c", 0.25, 0.25, 0.0959], ["Bi", "2c", 0.25, 0.25, 0.6334], ["Se", "2c", 0.25, 0.25, 0.396], ["Se", "2c", 0.25, 0.25, 0.8141], ["F", "2a", 0.75, 0.25, 0]], "relaxed_in": "r²SCAN+rVV10", "starting_structure": "a calculated one, made by putting other elements into a structure from the Materials Project or the Crystallography Open Database and relaxing it with the learned potential PET-OMat", "slab": {"atoms": 40, "thickness_A": 11.5, "surface_cell": {"a": 5.86, "b": 15.08, "gamma": 78.8}}}, "values": {"surface_energy_J_per_m2": null, "ionisation_energy_eV": null, "electron_affinity_eV": null}, "ground_state": {"method": "r²SCAN+rVV10", "program": "dft", "energy_above_hull_meV_per_atom": 7, "magnetic_order": "none"}, "notes_on_the_results": {"notes": ["More than 3.5 Å below the face, neighbouring atoms move 0.5 Å against each other as the slab relaxes, so it may no longer be a piece of this crystal. So its figures are unreliable, and none is given as a value."], "on_the_method": {"known_error": "None applies, since it gives no value."}}, "run_times": {"this_property": ["The learned potential PET-OMat, first guess at the structure, which DFT may not use (10 atoms): 8 s on 4 vCPUs (AMD EPYC).", "The learned potential PET-OMat, screening and relaxations of candidate slabs, 3 runs (at most 128 atoms): from 70 s (1 face) to 7.9 min (14 faces) on 16 vCPUs (AMD EPYC), summing to 10 min.", "r²SCAN+rVV10 relaxation in a fixed cell (10 atoms, 36 k-points, cell with vacuum, 5 steps): 26 s on 4 vCPUs (Intel Xeon Platinum 8488C).", "r²SCAN+rVV10 relaxation in a fixed cell, 8 runs (cell with vacuum): from 13 s (20 atoms, 36 k-points, 2 steps) to 2.6 min (60 atoms, 8 k-points, 6 steps) on 16 vCPUs (AMD EPYC), summing to 12 min.", "r²SCAN+rVV10 single point, 6 runs: from 8 s (10 atoms, 16 k-points, cell with vacuum) to 24 s (10 atoms, 130 k-points) on 4 vCPUs, summing to 2.0 min.", "r²SCAN+rVV10 single point, 10 runs (cell with vacuum): from 20 s (40 atoms, 6 k-points) to 63 s (60 atoms, 10 k-points) on 16 vCPUs (AMD EPYC), summing to 6.6 min.", "r²SCAN+rVV10 single point with band energies, 4 runs (cell with vacuum): from 20 s (20 atoms, 49 k-points, bands at 23 k-points) to 2.6 min (60 atoms, 10 k-points, bands at 22 k-points) on 16 vCPUs (AMD EPYC), summing to 6.4 min.", "r²SCAN+rVV10 single point with band energies (10 atoms, 98 k-points, bands at 1 k-point): 11 s on 4 vCPUs (AMD EPYC).", "HSE06 single point with band energies (10 atoms, 98 k-points, bands at 2 k-points): 44 s on 16 vCPUs (AMD EPYC).", "HSE06 single point, 4 runs (cell with vacuum): from 16 s (10 atoms, 16 k-points) to 3.4 min (40 atoms, 6 k-points) on 16 vCPUs (AMD EPYC), summing to 9.4 min.", "Together these used 12 vCPU-hours.", "These runs were for 5 cuts of its faces together."]}}